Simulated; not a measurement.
{"formula": "Zr2TaRu", "space_group": "Imm2", "property": "Mössbauer parameters", "of": {"nucleus": "99Ru"}, "method": {"name": "r²SCAN", "program": "dft", "known_error": "In our tests its isomer shifts missed 11 measured ones by 0.06 mm/s on average, of a range of 1.9."}, "notes": ["The parameters are for atoms at rest. Velocities are for the γ ray of 89.4 keV. The coupling is eQVzz, for the excited level's tabulated quadrupole moment Q of +231 mb (Stone, IAEA, INDC(NDS)-0833, 2021).", "The isomer shift is against Ru metal, from the density at the nucleus by a straight line that is fitted to the measured shifts of 11 sites. Four of those are complex ions, which we calculated in salts of our own choice. We haven't compared this nucleus's calculated couplings with measured ones.", "Spin–orbit coupling is left out, which can move the gradients at and beside Ta. In our tests it moved some heavy elements' by next to nothing, and Bi's in Bi₂Se₃ by over half."], "values": {"sites": {"Ru": {"isomer_shift_mm_per_s": 0.01, "quadrupole_coupling_mm_per_s": 0.15, "Vzz_1e21_V_per_m2": 1.97, "asymmetry": 0.09, "Vzz_axis": "along a"}}}, "structure": {"cell": {"a": 3.263, "b": 4.759, "c": 9.668}, "sites": [["Zr", "2a", 0, 0, 0], ["Zr", "2b", 0, 0.5, 0.231], ["Ta", "2a", 0, 0, 0.4628], ["Ru", "2b", 0, 0.5, 0.7399]], "relaxed_in": "r²SCAN", "starting_structure": "a calculated one from the Alexandria database"}, "ground_state": {"method": "r²SCAN", "program": "dft", "energy_above_hull_meV_per_atom": 114, "magnetic_order": "none"}, "notes_on_the_results": {"notes": ["By Löwdin's projections, Ru's d orbitals hold 7.37 electrons, and dxy + dx²−y² − (dxz + dyz)/2 − dz² is +0.02, with z along the axis of Vzz. These counts move charge from anions to cations, so they compare only between sites with like neighbours, and to about 0.03 electron. A positive imbalance makes Vzz more positive, but uneven p orbitals, which aren't counted, often outweigh it."]}, "run_times": {"this_property": ["r²SCAN single point with electric field gradients, 2 runs (4 atoms): 11 s (5,184 k-points) and 57 s (13,824 k-points) on 16 vCPUs.", "r²SCAN single point (4 atoms, 2,880 k-points): 26 s on 4 vCPUs (AMD EPYC).", "Together these used 20 vCPU-minutes."]}}